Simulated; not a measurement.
{"series": "The residual resistivity of aluminides with V on sites of Al, about 3 for each 100 of all the crystal's sites", "what_changes": "the host", "about": "These values are gathered from the members' own records, and the series may have further members that aren't given here. A pair of members is compared in the methods that have both. The methods disagree on it if two put it in opposite orders, each by more than any stated margin, and it's otherwise too close to tell if one is within that margin. Signs are counted likewise. A percentage is null where the mean size is within the margin. Agreement between methods doesn't show that they're right.", "quantities": [{"quantity": "the residual resistivity, in µΩ·cm", "methods_and_checks": ["The Kubo–Greenwood formula on plane-wave DFT in VASP, with our own extrapolation from an added scattering rate η to none, in three random supercells of about 200 sites, with their atoms at rest after relaxations by a learned potential and then PBEsol. The cells' scatter leaves a value unsure by several per cent or more, in all the methods alike, so close members' order is unsure. We didn't calculate whether a crystal would hold so much disorder. We compared about 680 of our results with about 3 defects for each 100 sites, in PBEsol, with the dilute limit by another method and program, which they needn't match exactly. In hosts with ample carriers, about 530 defects with no spin gave a median of 0.99 times that limit, with four fifths between 0.78 and 1.22 times, and all between 0.3 and 2.5. Another 70 weak scatterers, whose limit is under 5 µΩ·cm, gave 0.8 to 2.3 times, and 34 that were run with spin 0.2 to 1.9. In semimetals and other hosts with few carriers, 46 gave 0.1 to 3.3 times. That leaves out the cases that we call unresolved and ten whose guests lay in another place, and no larger amount was compared. The functionals share these errors, so their spread is no bound on them. This method narrowly passed its lab check on crystals. r²SCAN (or PBEsol, for three with moments) was off by a factor of 1.32 on average, where our limit for passing is 1.35, against the measured residual resistivities of 21 crystals with 2 to 26% of vacancies or solutes. It gave 0.6 to 1.3 times the measured value, but 3.5 times for one nitride whose perfect crystal is unstable. It put in the right order all ten pairs that differ only in amount, and whose measured values differ by over 20%. None had interstitials or exchanged atoms, and none was of NiAl, TiN, Ru, Mo, Rh or Ir."], "members": [{"member": "NiAl (CsCl type), with 2.8 for each 100 of all its sites, which is 6% of its Al sites", "note": "Its moments began parallel, and its electrons' spins never flip. Unaligned moments or spin–orbit coupling could raise the value. r²SCAN tends to overestimate metals' moments.", "PBEsol": 38.1, "r²SCAN": 33.3, "LDA": 39.3}, {"member": "RuAl (CsCl type), with 2.8 for each 100 of all its sites, which is 6% of its Al sites", "r²SCAN": 11.7, "PBEsol": 11.9, "LDA": 12.0}], "agreement": {"margin": 2.0, "all methods": {"on_each_member's_sign": {"agree": 2, "disagree": 0}, "on_each_pair's_order": {"agree": 1, "disagree": 0}}, "r²SCAN against PBEsol": {"on_each_member's_sign": {"agree": 2, "disagree": 0}, "on_each_pair's_order": {"agree": 1, "disagree": 0}, "mean_difference": -2.5, "mean_absolute_difference_as_percent_of_the_mean_size": 10.0, "mean_absolute_difference_in_changes_between_members_as_percent_of_their_mean_size": 17.6}, "LDA against PBEsol": {"on_each_member's_sign": {"agree": 2, "disagree": 0}, "on_each_pair's_order": {"agree": 1, "disagree": 0}, "mean_difference": 0.65, "mean_absolute_difference_as_percent_of_the_mean_size": 2.6, "mean_absolute_difference_in_changes_between_members_as_percent_of_their_mean_size": 4.2}}}]}